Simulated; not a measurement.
{"formula": "CoSnF4", "space_group": "P-1", "property": "dielectric response", "method": {"name": "r²SCAN+U (U = 2.3 eV on Co) finite displacements for the vibrations and the Born charges, by forces and Berry phases, and HSE06 perturbation theory for the electronic permittivity, at 0 K, in its magnetic order", "program": "dft", "known_error": "In our tests of this method on magnetic insulators in which HSE06 gave a value, most of them with a U, the electronic permittivity was typically 5% from the measured one (12 crystals, whose mean errors reached 10%), and the static one typically 7% (15, many measured at room temperature, whose mean errors reached 21%)."}, "notes": ["Perturbation theory here doesn't take r²SCAN with spin, so the electronic permittivity is HSE06's, on the same structure.", "The indices and the reflectance, at normal incidence, hold well below the gap and above the vibrations, and the polarisability is by Clausius and Mossotti's relation. A single permittivity is a mean over directions, and the single index and the reflectance follow from the mean electronic permittivity. The principal indices are listed lowest first, and the birefringence is their spread.", "Tensors have x along a and y in the plane of a and b, and a Born tensor is that of the atom at its site's listed position, with a row for each direction of the field. An element's sites are numbered in the structure's order.", "The listed frequencies are harmonic, at Γ and transverse, with each degenerate set given once. Stability away from Γ wasn't calculated.", "The values leave out spin–orbit coupling.", "The remaining notes are on the crystal's structure and ground state.", "In our tests on five chlorides and bromides, the gap in r²SCAN with a U was up to 1.5 eV too narrow. We have tested no fluoride, whose gap may be several eV too narrow.", "r²SCAN+U can choose the wrong magnetic order, or give one to a crystal that really has none."], "structure": {"cell": {"a": 5.039, "b": 5.478, "c": 6.694, "alpha": 72.63, "beta": 70.98, "gamma": 90.05}, "sites": [["Co", "1a", 0, 0, 0], ["Co", "1e", 0.5, 0.5, 0], ["Sn", "2i", 0.2304, 0.7338, 0.5675], ["F", "2i", 0.0199, 0.976, 0.3088], ["F", "2i", 0.1814, 0.4549, 0.3034], ["F", "2i", 0.2385, 0.3499, 0.8739], ["F", "2i", 0.3431, 0.8256, 0.8752]], "relaxed_in": "r²SCAN+U (U = 2.3 eV on Co)", "starting_structure": "a calculated one from the Alexandria database"}, "values": {"static_permittivity": 20.3, "electronic_permittivity": 3.05, "ionic_permittivity": 17.3, "refractive_index": 1.75, "principal_refractive_indices": [1.699, 1.748, 1.79], "birefringence": 0.091, "reflectance_below_the_gap": 0.074, "electronic_polarisability_Å3_per_formula_unit": 8.03, "static_permittivity_tensor": [[17.8, -6.7, 12.3], [-6.7, 21.3, -8.0], [12.3, -8.0, 21.8]], "electronic_permittivity_tensor": [[3.04, 0.02, 0.04], [0.02, 3.2, -0.03], [0.04, -0.03, 2.9]], "born_charges_e": [{"site": "Co1", "mean": 2.39, "tensor": [[1.98, 0.17, -0.16], [0.12, 2.62, 0.21], [-0.27, 0.11, 2.57]]}, {"site": "Co2", "mean": 2.33, "tensor": [[2.53, -0.27, 0.04], [-0.13, 1.92, -0.11], [0.22, -0.07, 2.55]]}, {"site": "Sn", "mean": 3.12, "tensor": [[3.32, -0.13, 0.32], [-0.09, 3.1, -0.11], [0.37, -0.05, 2.93]]}, {"site": "F1", "mean": -1.44, "tensor": [[-1.43, 0.58, -0.38], [0.73, -1.49, -0.21], [-0.42, -0.14, -1.39]]}, {"site": "F2", "mean": -1.41, "tensor": [[-1.86, -0.41, 0.49], [-0.66, -1.12, -0.06], [0.44, -0.13, -1.25]]}, {"site": "F3", "mean": -1.33, "tensor": [[-1.09, -0.21, -0.15], [-0.22, -1.46, 0.53], [-0.14, 0.43, -1.44]]}, {"site": "F4", "mean": -1.3, "tensor": [[-1.2, 0.22, -0.22], [0.24, -1.29, -0.2], [-0.23, -0.13, -1.4]]}], "infrared_active_frequencies_cm-1": [63, 80, 119, 138, 149, 185, 204, 209, 228, 236, 259, 281, 294, 330, 331, 388, 393, 441], "permittivity_that_each_adds": [8.69, 2.86, 0.76, 1.43, 0.11, 0.13, 0.55, 0.08, 0.09, 0.62, 0.32, 0.2, 0.43, 0.21, 0.09, 0.34, 0.23, 0.11], "other_optical_frequencies_cm-1": [57, 89, 117, 131, 140, 162, 196, 217, 249, 260, 280, 319, 341, 426, 482], "highest_polar_longitudinal_frequency_cm-1": 514}, "ground_state": {"method": "r²SCAN+U", "program": "dft", "energy_above_hull_meV_per_atom": 24, "magnetic_order": "antiferromagnetic"}, "notes_on_the_results": {"notes": ["Of the 17.3 that the ions add to the mean permittivity, 8.69 comes from the vibration at 63 cm⁻¹ (kinetic energy 49% Sn, 28% F and 23% Co), 2.86 from that at 80 cm⁻¹ (38% Sn, 35% F and 27% Co) and 1.43 from that at 138 cm⁻¹ (48% F, 29% Sn and 24% Co). The polar vibrations' mean frequency, weighted by what each adds and taken over inverse squares, is 79 cm⁻¹.", "The lowest optical vibration's kinetic energy is 92% Sn, and the highest one's 100% F.", "The structure's symmetry forbids piezoelectricity.", "For comparison, the crystal was relaxed again and calculated wholly in PBEsol, with a U of 3.32 eV on Co. Its volume there is 1.5% smaller. Its gap on the k-mesh is then 2.91 eV. That gives a mean electronic permittivity of 3.51 and a static one of 18.7, with the lowest vibration at 54 cm⁻¹. That relaxation, and any run in PBEsol with phonons or Berry phases, count in this record's times, but not in its values."]}, "run_times": {"this_property": ["r²SCAN+U finite-difference Γ-point phonons with their ground state (24 atoms, 32 k-points, spin-polarised): 23 min on 16 vCPUs (Intel Xeon).", "r²SCAN+U single point with Berry-phase polarisation, 37 runs (24 atoms, 50 k-points, spin-polarised): 17 s to 1.7 min each on 16 vCPUs (Intel Xeon), summing to 35 min.", "HSE06 single point (24 atoms, 9 k-points, spin-polarised): 11 min on 16 vCPUs (Intel Xeon).", "HSE06 DFPT permittivity and Born charges with their ground state (24 atoms, 9 k-points, further k-points of its own for the field's response, spin-polarised): 6.7 min on 16 vCPUs (Intel Xeon).", "PBEsol+U single point, 3 runs (24 atoms, spin-polarised): from 17 s (32 k-points) to 59 s (140 k-points) on 16 vCPUs (Intel Xeon), summing to 94 s.", "PBEsol+U single point, 2 runs (24 atoms, 18 k-points, spin-polarised, light settings): 13 to 14 s each on 4 vCPUs (Intel Xeon).", "PBEsol+U search for the lowest filling of the orbitals, 2 runs (24 atoms, 9 k-points, spin-polarised, light settings): 28 s to 7.2 min each on 4 vCPUs (Intel Xeon).", "PBEsol+U relaxation (24 atoms, 32 k-points, spin-polarised, 7 steps): 19 s on 16 vCPUs (Intel Xeon).", "PBEsol+U single point with band energies, 2 runs (24 atoms, 140 k-points, spin-polarised): 29 s (bands at 44 k-points) and 43 s (bands at 133 k-points) on 16 vCPUs (Intel Xeon).", "PBEsol+U DFPT Γ-point phonons, permittivity and Born charges with their ground state (24 atoms, 48 k-points, 256-point k-mesh for the field's response in a reduced basis, spin-polarised): 76 min on 32 vCPUs (Intel Xeon).", "Together these used 62 vCPU-hours."]}}